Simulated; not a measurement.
{"formula": "Sc5WRu6", "space_group": "Cmmm", "property": "surface energy and work function", "of": {"face": "(0 1 0)", "termination": "2 Sc, with 2 Ru at 0.10 Å beneath it as cut"}, "method": {"name": "r²SCAN on a slab", "program": "dft", "known_error": "In our r²SCAN tests, work functions were 0.2 eV too low on average and up to 0.7 (37 faces of 16 crystals), and five elements' mean surface energies within 21% of measurement; compounds' are untested."}, "notes": ["The surface stress is rough: in our test on one face of a metal, it went from 0.8 to 1.9 N/m with the mesh and the thickness.", "The cut breaks 28.0 Sc–Ru (2.78 to 2.84 Å) and 14.0 Sc–Sc (3.15 to 3.17 Å) bonds per nm², for the two new faces together.", "The slab is bare and stoichiometric. A learned potential (PET-OMat) chose its cut and starting positions, from which r²SCAN relaxed it. A reconstruction may have been missed, and no other thickness was tried.", "The values leave out spin–orbit coupling."], "values": {"surface_energy_J_per_m2": 2.07, "work_function_eV": 3.96, "tensile_surface_stress_averaged_over_directions_N_per_m": 1.0, "outer_atoms_move_out_from_slab_middle_A": {"Sc": -0.01}}, "structure": {"cell": {"a": 4.487, "b": 13.442, "c": 6.359}, "sites": [["Sc", "2a", 0, 0, 0], ["Sc", "4i", 0, 0.3333, 0], ["Sc", "4j", 0, 0.332, 0.5], ["W", "2d", 0, 0, 0.5], ["Ru", "4l", 0, 0.5, 0.2645], ["Ru", "8n", 0, 0.1601, 0.2567]], "relaxed_in": "r²SCAN", "starting_structure": "a calculated one from the Alexandria database", "slab": {"atoms": 24, "thickness_A": 13.4, "surface_cell": {"a": 4.49, "b": 6.36, "gamma": 90.0}}}, "ground_state": {"method": "r²SCAN", "program": "dft", "energy_above_hull_meV_per_atom": 0, "magnetic_order": "none"}, "run_times": {"this_property": ["The learned potential PET-OMat, first guess at the structure, which DFT may not use (12 atoms): 12 s on 4 vCPUs (AMD EPYC).", "The learned potential PET-OMat, screening and relaxations of candidate slabs, 3 runs (at most 112 atoms): from 26 s (1 face) to 2.6 min (14 faces) on 16 vCPUs, summing to 4.1 min.", "r²SCAN relaxation in a fixed cell, 4 runs (cell with vacuum): from 16 s (24 atoms, 54 k-points, 5 steps) to 2.3 min (48 atoms, 27 k-points, 6 steps) on 16 vCPUs, summing to 4.7 min.", "r²SCAN single point, 8 runs: from 18 s (24 atoms, 117 k-points, cell with vacuum) to 2.2 min (48 atoms, 65 k-points, cell with vacuum) on 16 vCPUs, summing to 11 min.", "Together these used 5.2 vCPU-hours.", "These runs were for 4 cuts of its faces together."]}}